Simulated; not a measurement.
{"formula": "K2NaPaO4", "space_group": "P2/m", "property": "Bader charges", "method": {"name": "r²SCAN, with Bader's analysis of the density", "program": "our DFT code", "known_error": "In our tests on over 100 crystals, our DFT code's and VASP's mean charges of an element differed by 0.01 e in the median, and by about 0.3 e at most, in perchlorates, where our DFT code's match a calculation with all the electrons."}, "notes": ["Sites are numbered by element in the order of the structure's list, and are given only where an element's atoms differ by 0.05 e or more.", "A Bader charge is not an oxidation state: in a salt it's usually smaller, and in an alloy it also counts how the atoms share the space.", "Our own script averages the atoms' charges, and gives any maximum of the density on a bond between two like atoms of a non-metal or metalloid to those atoms.", "The values leave out spin–orbit coupling.", "The remaining notes are on the crystal's structure and ground state.", "Few compounds of Pa have been made, so a missing competing phase is likelier than usual.", "Where empty 5f levels set the gap, that in r²SCAN can be far narrower than a hybrid functional's, and we haven't tested it against measurement.", "With spin–orbit coupling a gap in r²SCAN is usually too narrow, so it needn't be nearer the real one than the gap without."], "structure": {"cell": {"a": 5.929, "b": 3.595, "c": 6.455, "beta": 107.58}, "sites": [["K", "1a", 0, 0, 0], ["K", "1e", 0.5, 0.5, 0], ["Na", "1f", 0, 0.5, 0.5], ["Pa", "1g", 0.5, 0, 0.5], ["O", "2m", 0.282, 0, 0.693], ["O", "2n", 0.294, 0.5, 0.311]], "relaxed_in": "r²SCAN", "starting_structure": "a calculated one from the Alexandria database"}, "values": {"mean_charges_e": {"K": 0.82, "Na": 0.87, "Pa": 2.83, "O": -1.33}, "charges_of_unlike_sites_e": {"O1": -1.31, "O2": -1.36}, "mean_basin_volumes_Å3": {"K": 19.1, "Na": 8.5, "Pa": 16.4, "O": 17.0}}, "ground_state": {"method": "r²SCAN", "program": "our DFT code", "energy_above_hull_meV_per_atom": 13, "magnetic_order": "none"}, "run_times": {"this_property": ["Our DFT code, r²SCAN single point with Bader charges (8 atoms, 280 k-points): 45 s on 4 vCPUs (Intel Xeon)."]}}